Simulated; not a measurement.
{"formula": "KCo2Se2", "space_group": "I4/mmm", "property": "quasiparticle band gap", "method": {"name": "G₀W₀ from r²SCAN, without phonons or spin–orbit coupling, but for the values that name the coupling", "program": "VASP 6.6.1", "known_error": "In our tests on 16 magnetic insulators of 3d metals, G₀W₀ from r²SCAN missed the measured gap, mostly an optical one, by 0.35 eV on average and by 1.1 at worst, and was usually too narrow."}, "notes": ["Whether the gap is direct is judged in the zone of the magnetic cell, which is 4 times as large as the crystal's primitive cell and folds its bands.", "VASP gives the quasiparticle levels, in the ground state's magnetic order, and our own scripts extrapolate them in k-points and basis and interpolate them between k-points.", "The remaining notes are on the crystal's structure and ground state.", "r²SCAN's large moments can open a gap in a chalcogenide or pnictide of Fe, Co or Ni that is really a metal, as FeSe is, though a real gap may also be over twice as wide.", "r²SCAN can choose the wrong magnetic order, or give one to a crystal that really has none.", "r²SCAN puts the magnetic metals Cr, Fe and Co too low in energy beside many of their compounds, so this crystal's energy above the hull may be too high."], "caution": "Some of these results are doubtful; see the notes after them.", "structure": {"cell": {"a": 3.817, "c": 14.336}, "sites": [["K", "2a", 0, 0, 0], ["Co", "4d", 0, 0.5, 0.25], ["Se", "4e", 0, 0, 0.3561]], "relaxed_in": "r²SCAN", "starting_structure": "a calculated one from the Materials Project"}, "values": {"band_gap_eV": 0.59, "gap_type": "indirect, but nearly direct", "least_direct_gap_eV": 0.66, "numerical_error_eV": 0.21, "band_gap_with_spin_orbit_eV": 0.58, "band_gap_in_r²SCAN_eV": 0.48, "quasiparticle_weight_at_valence_top": 0.58, "quasiparticle_weight_at_conduction_bottom": 0.65}, "ground_state": {"method": "r²SCAN", "program": "our DFT code", "energy_above_hull_meV_per_atom": 45, "band_gap_eV": 0.47, "magnetic_order": "antiferromagnetic", "kind_of_order_is_decided_in_this_method": false}, "notes_on_the_results": {"notes": ["By their charge within the atoms' spheres, at the nearest k-points that were calculated, the states at the top are 88% Co d, and those at the bottom 57% Co d. In these runs r²SCAN's own gap is 0.48 eV, and these two states lie 0.67 eV apart in it. The electrons' permittivity ε∞, in the RPA on r²SCAN's orbitals, is 8.3 on the finest mesh, and 8.8 on the one before. The quasiparticles' weights Z are 0.58 at the top and 0.65 at the bottom.", "Convergence: meshes of 8 and 24 k-points, with the screening and the empty bands cut off at 100 eV, put the two edge states 0.62 eV apart. Extrapolating the mesh changes that by 0.00 eV, and extrapolating the basis by −0.02 eV. These steps are numerical, and only their sum is G₀W₀'s gap. The basis's effect was found on a coarse mesh, in the chemical cell with parallel spins, with cutoffs of up to 400 eV, and carried to these states by a fit on their orbitals. The gap's numerical error is about ±0.21 eV, mostly from the basis.", "With spin–orbit coupling and the spins along c, the gap is 0.58 eV. The shifts are those of like states in self-consistent r²SCAN+U, at the edges' k-points and others near them in energy. That run has a U of 4 eV, starts from the collinear filling of the d orbitals, and tries no other.", "With a weight Z as low as 0.58 the one-step correction is unreliable, which the numerical error doesn't cover.", "The remaining notes are on the crystal's structure and ground state.", "In its magnetic order, a distortion strains the crystal by up to 0.4% and shifts atoms by up to 0.09 Å, which is averaged out in the structure that is given."]}, "run_times": {"this_property": ["Our DFT code, r²SCAN single point with band energies (20 atoms, 288 k-points, bands at 6 k-points, spin-polarised): 28 s on 16 vCPUs (AMD EPYC)."]}}